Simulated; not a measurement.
{"formula": "Tl3FeCl6", "space_group": "Cmc2_1", "property": "magnetic ground state among collinear orders", "method": {"name": "r²SCAN+U+rVV10 (U = 2.5 eV on Fe)", "program": "dft", "known_error": "On oxides and halides with a U in our tests, it told rightly whether a magnet has a net moment or is an antiferromagnet in 158 of 184, missed measured ordered moments by 0.3 μB on average, and gave an order to 10 of 11 that really have none. Its competing phases and elements may have used any of our builds. Put on one zero, their energies agreed within 0.13 meV per atom in nine of ten, but about one magnetic run in fifty ended in another state."}, "notes": ["The moments are spins alone, and a site's is that within a sphere whose radius is about 0.4 of its atom's shortest bond.", "A label such as Cl1 counts that element's sites, in the structure's order.", "The values with spin–orbit coupling rest on a further run, with no atom moved and the spins started along c. All the others leave it out.", "In our tests on five chlorides and bromides, the gap in r²SCAN with a U was up to 1.5 eV too narrow."], "caution": "Some of these results are doubtful; see the notes after them.", "values": {"magnetic_order": "antiferromagnetic", "kind_of_order_is_decided_in_this_method": true, "net_moment_μB_per_formula_unit": 0.0, "site_moments_μB": {"Fe": [3.87, -3.87], "Cl1": [0.15, -0.15], "Cl2": [0.13, -0.13], "Cl3": [0.14, -0.14]}, "with_spin_orbit": {"sizes_of_spin_moments_μB": {"Fe": 3.87, "Cl": {"from": 0.0, "to": 0.15}}}, "without_it_on_the_same_k_points": {"sizes_of_spin_moments_μB": {"Fe": 3.87, "Cl": {"from": 0.0, "to": 0.15}}}, "list_of_orders": [{"order": "the ground state's order (spins opposed in none of the Fe–Fe pairs at 6.80 Å, all at 7.45 Å and none at 7.47 Å)", "energy_meV_per_magnetic_atom": -1.3}, {"order": "spins opposed in all of the Fe–Fe pairs at 6.80 Å, none at 7.45 Å and none at 7.47 Å", "energy_meV_per_magnetic_atom": -1.1}, {"order": "spins opposed in half of the Fe–Fe pairs at 6.80 Å, half at 7.45 Å and all at 7.47 Å", "energy_meV_per_magnetic_atom": -0.9}, {"order": "spins opposed in half of the Fe–Fe pairs at 6.80 Å, all at 7.45 Å and none at 7.47 Å", "energy_meV_per_magnetic_atom": -0.9}, {"order": "parallel spins", "energy_meV_per_magnetic_atom": 0}]}, "structure": {"cell": {"a": 11.021, "b": 15.642, "c": 7.473}, "sites": [["Tl", "4a", 0, 0.0999, 0], ["Tl", "8b", 0.1791, 0.4055, 0.0252], ["Fe", "4a", 0, 0.2941, 0.5841], ["Cl", "4a", 0, 0.2647, 0.2977], ["Cl", "4a", 0, 0.4349, 0.6296], ["Cl", "8b", 0.1635, 0.2431, 0.7186], ["Cl", "8b", 0.1701, 0.009, 0.2655]], "relaxed_in": "r²SCAN+U+rVV10 (U = 2.5 eV on Fe)", "starting_structure": "a calculated one from the Alexandria database"}, "ground_state": {"method": "r²SCAN+U+rVV10", "program": "dft", "energy_above_hull_meV_per_atom": 67}, "notes_on_the_results": {"notes": ["By their coarse meshes of k-points, the list's energies can be several meV off.", "The crystal's relaxation moved far from the starting structure.", "The crystal's strongest bonds, judged by their lengths, formed chains before its relaxation, and now form a three-dimensional network.", "Spins are parallel out to 6.80 Å, and opposed in all of the Fe–Fe pairs at 7.45 Å and in none at 7.47 Å. The spins form alternating (101) layers, 3.1 Å apart. With its spins parallel, the net moment is 5.00 μB per formula unit, which counts the spin outside the spheres too.", "This is the lowest state found from 13 collinear starts. The list's distances and energies, per Fe, are from rougher runs with fewer k-points, on the structure relaxed from parallel spins. With the full k-points, and relaxed only where that promised a gain, this state lies 1.2 meV per Fe below parallel spins. Relaxing this order promised next to no gain, so its structure is the one to which the parallel start relaxed. The list leaves out further states, from −0.6 up."]}}